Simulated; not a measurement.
{"formula": "Sr2MnSb2", "space_group": "Pnma", "property": "surface energy and band edges", "of": {"face": "(1 0 0)", "termination": "half a plane of Sb, with 2 Sb at 0.39 Å and Mn at 1.23 Å beneath it as cut"}, "method": {"name": "r²SCAN+rVV10 on a slab, with HSE06 for the band edges that are marked so", "program": "dft", "known_error": "Magnets with a gap are untested, and on ten faces of other crystals ionisation energies were on average 0.8 eV too low in r²SCAN and 0.4 eV off in HSE06, and up to 1.7 and 1.1 too low."}, "notes": ["The slab was started in the crystal's magnetic order, and no other was tried at the face.", "The band edges are the crystal's own, and leave out the face's states in the gap.", "The moments are sizes, for each element's outermost atoms, however deep those lie. Each is within a sphere whose radius is about 0.4 of its atom's shortest bond, so a change in that bond at the face changes the value by that alone.", "The cut leaves half of one plane on each side, and a face that ends in a whole plane can have very different values.", "The slab's atoms weren't shaken in DFT, so any distortion that orders the orbitals at the face may have been missed. In our tests with a U on six faces whose ions have a choice of orbitals, shaking lowered two surface energies, by 12 and 23%.", "The slab is bare and stoichiometric. A learned potential (PET-OMat) chose its cut and starting positions, from which r²SCAN+rVV10 relaxed it, with its middle held. A reconstruction may have been missed.", "The values leave out spin–orbit coupling.", "The remaining notes are on the crystal's structure and ground state.", "Without a U, the gap in r²SCAN+rVV10 of a compound with moments on an open d shell can be several times too narrow.", "r²SCAN+rVV10 can choose the wrong magnetic order, or give one to a crystal that really has none."], "caution": "Some of these results are doubtful; see the notes after them.", "values": {"surface_energy_J_per_m2": 1.06, "ionisation_energy_eV": 4.87, "electron_affinity_eV": 3.89, "ionisation_energy_hse06_eV": 5.04, "electron_affinity_hse06_eV": 3.65, "gap_at_face_eV": 0.38, "filled_surface_states_above_valence_top_eV": 0.43, "empty_surface_states_below_conduction_bottom_eV": 0.18, "tensile_surface_stress_averaged_over_directions_N_per_m": -0.1, "outer_atoms_move_out_from_slab_middle_A": {"Sb": 0.15}, "moment_within_spheres_of_topmost_atoms_μB": {"Mn": 3.9}, "their_moment_within_spheres_in_the_crystal_μB": {"Mn": 4.1}}, "structure": {"cell": {"a": 15.971, "b": 14.508, "c": 8.255}, "sites": [["Sr", "4c", 0.1256, 0.25, 0.0035], ["Sr", "4c", 0.3733, 0.25, 0.0923], ["Sr", "8d", 0.1091, 0.0597, 0.6264], ["Sr", "8d", 0.1146, 0.5987, 0.0875], ["Mn", "4c", 0.0783, 0.25, 0.4033], ["Mn", "8d", 0.2024, 0.0876, 0.2586], ["Sb", "4c", 0.0013, 0.25, 0.707], ["Sb", "4c", 0.2478, 0.25, 0.4163], ["Sb", "8d", 0.0254, 0.0961, 0.2413], ["Sb", "8d", 0.2485, 0.5691, 0.4331]], "relaxed_in": "r²SCAN+rVV10", "starting_structure": "a measured one from the Crystallography Open Database", "slab": {"atoms": 120, "thickness_A": 31.9, "surface_cell": {"a": 8.26, "b": 14.51, "gamma": 90.0}}}, "ground_state": {"method": "r²SCAN+rVV10", "program": "dft", "energy_above_hull_meV_per_atom": 0, "magnetic_order": "antiferromagnetic"}, "notes_on_the_results": {"notes": ["The cut breaks 15.0 Sr–Sb (3.21 to 3.57 Å) bonds per nm², besides 1.7 Sr–Mn (3.27 Å) contacts, for the two new faces together.", "Another cut of this face, which the learned potential puts about as low or lower, wasn't calculated to the end or failed a check."]}, "run_times": {"this_property": ["The learned potential PET-OMat, first guess at the structure, which DFT may not use (60 atoms): 11 s on 4 vCPUs (AMD EPYC).", "The learned potential PET-OMat, screening and relaxations of candidate slabs, 4 runs: from 68 s (at most 96 atoms, 1 face) to 4.5 min (at most 153 atoms, 9 faces) on 16 vCPUs, summing to 9.2 min.", "r²SCAN+rVV10 relaxation in a fixed cell, 6 runs (spin-polarised, cell with vacuum): from 82 s (60 atoms, 4 k-points, 5 steps) to 6.0 min (120 atoms, 4 k-points, 4 steps) on 16 vCPUs (AMD EPYC), summing to 22 min.", "r²SCAN+rVV10 relaxation in a fixed cell, 5 runs (spin-polarised, cell with vacuum): from 3.2 min (120 atoms, 6 k-points, 5 steps) to 13 min (180 atoms, 9 k-points, 4 steps) on 32 vCPUs, summing to 35 min.", "r²SCAN+rVV10 single point, 14 runs (spin-polarised): from 43 s (60 atoms, 2 k-points, cell with vacuum) to 7.4 min (60 atoms, 144 k-points) on 16 vCPUs (AMD EPYC), summing to 43 min.", "r²SCAN+rVV10 single point, 2 runs (spin-polarised, cell with vacuum): 11 min (180 atoms, 4 k-points) and 12 min (120 atoms, 16 k-points) on 32 vCPUs (Intel Xeon).", "r²SCAN+rVV10 single point with band energies (180 atoms, 4 k-points, bands at 12 k-points, spin-polarised, cell with vacuum): 21 min on 32 vCPUs (Intel Xeon).", "r²SCAN+rVV10 single point with band energies, 4 runs (spin-polarised): from 35 s (60 atoms, 4 k-points, bands at 1 k-point) to 28 min (120 atoms, 6 k-points, bands at 17 k-points, cell with vacuum) on 16 vCPUs (AMD EPYC), summing to 51 min.", "r²SCAN+rVV10 single point, out of memory (180 atoms, 16 k-points, spin-polarised, cell with vacuum): 24 s on 16 vCPUs (AMD EPYC).", "HSE06 single point with band energies (60 atoms, 2 k-points, bands at 2 k-points, spin-polarised): 1.7 min on 32 vCPUs (AMD EPYC).", "HSE06 single point (60 atoms, 2 k-points, spin-polarised): 55 s on 32 vCPUs (AMD EPYC).", "HSE06 single point, 2 runs (60 atoms, spin-polarised, cell with vacuum): 4.1 min (2 k-points) and 14 min (4 k-points) on 16 vCPUs (AMD EPYC).", "Together these used 82 vCPU-hours.", "These runs were for 5 cuts of its faces together."]}}